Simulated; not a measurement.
{"formula": "CdBr2·2H2O", "space_group": "C2/m", "property": "electric field gradients and quadrupole couplings", "method": {"name": "r²SCAN+rVV10", "program": "dft", "known_error": "In our tests on 74 crystals, 83 quadrupole couplings of various elements lay typically 10% from the measured ones, and within 25% four times in five, though small ones can be far off."}, "notes": ["The gradients are for atoms at rest. Vzz is the tensor's principal value of largest size. A coupling is the size of eQVzz/h, for the isotope's tabulated quadrupole moment Q (Stone, IAEA, INDC(NDS)-0833, 2021).", "Our tests had no ²H. Where water or a CH₃, NH₃ or NH₄ group turns, a measured coupling is an average, and can be far smaller.", "The remaining notes are on the crystal's structure and ground state.", "The gap in r²SCAN+rVV10 is typically 20 to 30% too narrow, by our tests."], "structure": {"cell": {"a": 7.653, "b": 9.261, "c": 3.924, "beta": 97.02}, "sites": [["Cd", "2a", 0, 0, 0], ["O", "4g", 0, 0.2469, 0], ["H", "8j", 0.0771, 0.3091, 0.1505], ["Br", "4i", 0.2541, 0, 0.5554]], "relaxed_in": "r²SCAN+rVV10", "starting_structure": "a calculated one from the Alexandria database"}, "values": {"sites": {"Cd": {"Vzz_1e21_V_per_m2": -2.4, "asymmetry": 0.48}, "O": {"Vzz_1e21_V_per_m2": -16.4, "asymmetry": 0.6, "isotope": "17O", "quadrupole_coupling_size_MHz": 10.2, "highest_NQR_line_MHz": 2.87}, "H": {"Vzz_1e21_V_per_m2": 3.93, "asymmetry": 0.14, "isotope": "2H", "quadrupole_coupling_size_MHz": 0.272, "highest_NQR_line_MHz": 0.213}, "Br": {"Vzz_1e21_V_per_m2": -11.8, "asymmetry": 0.52, "Vzz_axis": "along b", "isotope": "79Br", "quadrupole_coupling_size_MHz": 87.9, "highest_NQR_line_MHz": 45.9}}}, "ground_state": {"method": "r²SCAN+rVV10", "program": "dft", "energy_above_hull_meV_per_atom": 21, "magnetic_order": "none"}, "notes_on_the_results": {"notes": ["By Löwdin's projections, Br's p orbital along the axis of Vzz holds 1.92 electrons, and the two across it 1.86 each on average. These counts move charge from anions to cations, so they compare only between sites with like neighbours, and to about 0.03 electron. In our tests an imbalance of under 0.2 electron followed the gradient poorly."]}, "run_times": {"this_property": ["r²SCAN+rVV10 single point with electric field gradients (9 atoms, 288 k-points): 22 s on 4 vCPUs (Intel Xeon).", "r²SCAN+rVV10 single point (9 atoms, 288 k-points): 35 s on 4 vCPUs (Intel Xeon).", "Together these used 3.8 vCPU-minutes."]}}